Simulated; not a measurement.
{"material": "amorphous Si₂N₂O", "defect": "S in place of N", "method": "These results are calculated by density functional theory, in the hybrid HSE06 unless a key names another functional. The film is modelled by 6 periodic cells, with no surface, which were chosen from 32 for a low energy, a wide gap and few dangling bonds. First the learned potential PET-MAD-S 1.6 quenched 1 from the melt at about 60 K/ps, with springs to keep hot anions from pairing; learned NEP potentials quenched 5 from the melt at about 4 K/ps and a chosen density, with springs against gas molecules, and the learned PET-MAD-S 1.6 annealed those. r²SCAN then aged each by keeping whichever of over 100 local disturbances lowered it, and r²SCAN+rVV10 relaxed it to zero stress. Plain r²SCAN then relaxed its atoms once more. Each site is a random N atom of a cell. The film only relaxes about the defect, and isn't melted or annealed with it, so an impurity that was there during growth may be bonded otherwise. Our plane-wave PAW DFT code relaxed each charge at fixed volume and spin, first in r²SCAN (500 eV) from distorted starts and from the neighbouring charges' structures, and then in HSE06 (450 eV) from the best of those, at the k-point (¼, ¼, ¼), with Γ too for the band edges. Spin–orbit coupling and zero-point motion are left out. Charged cells have Kumagai and Oba's correction, and vertical levels that of Gake et al., both in our own code, with the film's dielectric constants from perturbation theory in r²SCAN, at Γ in one to three of its cells.", "known_error": "In our tests, mostly on vacancies, H and main-group guests in oxides and nitrides, a site's thermodynamic level in HSE06 moved by 0.05 eV in VASP at the same structures (root mean square), by 0.2 in a cell four times as large, and by 0.2 with 60% more starts, which moved a mean of six sites by 0.1. Most hardly moved, and a few by 1 eV or more. Those starts moved HSE06's vertical levels by 0.4 eV, and formation energies in both HSE06 and r²SCAN by 0.2, apart from two sites in Si₃N₄. Where we compared them, HSE06's gaps of such cells lay from about 1.5 eV under measured ones (SiO₂ and AlN) to about 1 over (Nb₂O₅), so whether a level near an edge is in a real film's gap isn't settled.", "check_against_measurements": "We found no measured level of an identified defect in an amorphous nitride. In HSE06, eleven vertical levels in amorphous oxides were 0.9 eV from measured absorption, photoemission and detrapping energies (root mean square), which misses our bar of 0.6, though an absorption also has the attraction that these leave out. The error in a change was 1.2 eV, against 2.1 for predicting none. HSE06's thermodynamic levels in two silicate glasses failed against redox potentials in melts: under 80% of pairs were in order, and changes were worse than predicting none. A melt compensates each charge and these cells don't, and the errors follow the defect's charge, by about 1 eV for each unit.", "warnings": ["Some of these results are doubtful; see the notes after them."], "definitions": "A level is the Fermi level at which two relaxed charges are equal in energy, whatever barrier lies between them. A vertical level keeps the atoms of its first charge, and has no attraction between electron and hole. Each method's edges are its own highest filled and lowest empty levels of the same cell with nothing added. They can be tail states, and they and the film's own traps can lie on the miscoordinated atoms that a fast quench leaves. U is the level at which a charge gains an electron less that at which it loses one. It is given only at sites where every carrier is on or beside the defect, so its mean needn't be the difference of the mean levels. A carrier counts as spread if under about half of it lies in a sphere of 15 atoms' volume. So small a cell can't hold a shallow, hydrogen-like state. A state with no unpaired electron is spin-restricted. Each method has its own state of each charge, which is the lowest that it found, except that one with a spread carrier has to be 0.7 eV lower to count, and one with a carrier trapped elsewhere 0.5 eV. Charges that weren't tried can be lower, as the film itself can trap further carriers. A bond is any contact within 0.45 Å of the covalent radii's sum that no third atom bridges at over 80°. Formation energies have the Fermi level at the method's own valence edge, and exchange atoms with orthorhombic S₈ and N₂ molecules. They leave out what the glass itself gained, where undoing the defect shows a gain. An atom's spin or share is that in its Voronoi cell.", "charges_tried": ["+2", "+1", "0", "−1"], "site": "3 of 6", "place_angstrom": [2.66, 8.43, 6.0], "bonds_of_the_N_that_was_there_in_r2scan": "Si at 1.66, Si at 1.69, Si at 1.71 Å", "the_host_cells_atoms_by_number_of_bonds_in_r2scan": {"N": {"2": 1, "3": 42, "4": 1}, "O": {"2": 22}, "Si": {"4": 44}}, "structure_before_relaxing_made_from_the_r2scan_host": {"lattice_angstrom": [[10.882, 0.043, 0.028], [0.043, 10.531, -0.112], [0.028, -0.112, 10.928]], "positions_angstrom": {"N1": [3.54, 1.75, 7.59], "N2": [4.37, 1.35, 4.31], "N3": [6.91, 5.54, 5.62], "N4": [8.77, 7.48, 9.7], "N5": [7.25, 0.51, 3.97], "N6": [9.35, 7.92, 1.51], "N7": [2.83, 6.59, 3.69], "N8": [6.58, 8.0, 3.61], "N9": [4.87, 3.47, 5.88], "N10": [1.33, 0.74, 10.61], "N11": [3.5, 10.51, 1.54], "N12": [9.22, 5.3, 0.28], "N13": [0.47, 10.29, 5.78], "N14": [8.69, 10.05, 10.65], "N15": [6.85, 6.48, 1.31], "N16": [10.92, 7.11, 3.71], "N17": [3.89, 5.09, 1.37], "N18": [2.04, 6.16, 10.32], "N19": [1.95, 9.88, 8.11], "N20": [6.34, 1.31, 6.62], "N21": [5.47, 5.63, 9.98], "N22": [1.88, 7.98, 1.6], "N23": [10.77, 5.55, 8.6], "N24": [2.93, 4.0, 3.85], "N25": [4.69, 7.68, 1.34], "N26": [8.09, 1.67, 8.77], "N27": [4.8, 7.43, 5.56], "N28": [6.72, 2.89, 4.08], "N29": [7.58, 9.65, 8.17], "N30": [2.05, 2.85, 5.73], "N31": [10.25, -0.04, 8.55], "N32": [5.35, 5.42, 3.75], "N33": [8.02, 5.11, 8.52], "N34": [9.54, 5.86, 6.01], "N35": [0.86, 2.49, 1.92], "N36": [0.3, 8.65, 10.29], "N37": [3.69, 9.12, 3.49], "N38": [1.55, 3.73, 10.6], "N39": [7.3, 3.44, 10.73], "N40": [10.88, 4.27, 4.09], "N41": [4.73, 9.72, 7.41], "N42": [5.84, 3.13, 8.7], "N43": [8.96, 3.05, 2.29], "O44": [6.29, 0.71, 10.39], "O45": [0.34, 7.77, 7.07], "O46": [1.95, 0.72, 3.89], "O47": [6.03, 8.27, 9.91], "O48": [2.86, 8.91, 10.51], "O49": [10.34, 1.63, 4.09], "O50": [3.95, 7.26, 8.25], "O51": [1.28, 5.48, 6.0], "O52": [9.19, 1.22, 6.46], "O53": [0.64, 2.01, 7.7], "O54": [7.22, 1.41, 1.57], "O55": [8.78, 5.78, 3.1], "O56": [8.95, 8.87, 4.18], "O57": [8.04, 3.49, 6.53], "O58": [10.03, 2.57, 10.71], "O59": [1.28, 5.42, 1.89], "O60": [6.84, 9.31, 5.75], "O61": [6.55, 7.17, 7.9], "O62": [6.74, 9.43, 1.44], "O63": [3.84, 0.51, 9.84], "O64": [0.08, 9.72, 2.98], "O65": [2.2, 4.15, 8.12], "Si66": [9.97, 5.73, 4.25], "Si67": [1.35, 4.88, 9.32], "Si68": [1.69, 7.78, 10.83], "Si69": [1.44, 6.79, 2.74], "Si70": [4.1, 8.18, 6.9], "Si71": [7.39, 8.16, 8.93], "Si72": [6.05, 1.45, 4.75], "Si73": [6.26, 7.97, 1.94], "Si74": [8.14, 5.13, 6.73], "Si75": [8.88, 3.58, 0.58], "Si76": [2.27, 5.05, 0.65], "Si77": [10.57, 2.9, 3.01], "Si78": [2.83, 0.15, 0.1], "Si79": [5.19, 6.1, 0.76], "Si80": [2.08, 2.7, 7.38], "Si81": [3.43, 8.73, 1.81], "Si82": [6.05, 4.27, 4.82], "Si83": [6.04, 6.73, 4.68], "Si84": [7.97, 2.02, 7.12], "Si85": [0.76, 10.09, 9.39], "Si86": [3.78, 5.25, 3.12], "Si87": [1.28, 9.05, 6.69], "Si88": [0.08, 6.16, 6.92], "Si89": [3.43, 7.88, 4.6], "Si90": [3.47, 0.17, 8.29], "Si91": [5.33, 7.04, 9.05], "Si92": [7.73, 2.02, 2.98], "Si93": [10.62, 0.82, 7.11], "Si94": [6.78, 2.12, 9.77], "Si95": [1.5, 4.24, 4.89], "Si96": [6.36, 10.09, 7.05], "Si97": [6.67, 4.49, 9.46], "Si98": [7.17, 0.12, 0.64], "Si99": [3.39, 0.25, 3.37], "Si100": [0.43, 0.3, 4.22], "Si101": [3.54, 2.79, 4.89], "Si102": [10.03, 8.44, 3.06], "Si103": [8.55, 6.32, 1.54], "Si104": [0.7, 2.42, 0.31], "Si105": [5.05, 2.54, 7.3], "Si106": [9.27, 5.8, 9.52], "Si107": [8.68, 0.1, 9.11], "Si108": [9.56, 8.53, 10.86], "Si109": [7.42, 9.37, 4.25], "S110": [2.66, 8.43, 6.0]}}, "gap_in_hse06_ev": 4.23, "gap_in_r2scan_ev": 3.28, "levels": [{"charges": "+2/+1", "above_valence_edge_in_hse06_ev": 0.05, "below_conduction_edge_in_hse06_ev": 4.18, "above_valence_edge_in_r2scan_ev": -0.54, "notes_on_hse06": ["Here a carrier lies mainly on the film's atoms beyond the defect's first neighbours at charge +2, in a trap that the film has anyway or that the defect made."]}, {"charges": "+1/0", "above_valence_edge_in_hse06_ev": 3.43, "below_conduction_edge_in_hse06_ev": 0.81, "above_valence_edge_in_r2scan_ev": 2.73}, {"charges": "0/−1", "above_valence_edge_in_hse06_ev": 1.39, "below_conduction_edge_in_hse06_ev": 2.84, "above_valence_edge_in_r2scan_ev": 0.76}, {"charges": "+1/−1", "above_valence_edge_in_hse06_ev": 2.41, "below_conduction_edge_in_hse06_ev": 1.83, "above_valence_edge_in_r2scan_ev": 1.75}], "vertical_levels": [{"from_charge": "0", "to_charge": "+1", "above_valence_edge_in_hse06_ev": 1.13, "below_conduction_edge_in_hse06_ev": 3.1}, {"from_charge": "0", "to_charge": "−1", "above_valence_edge_in_hse06_ev": 4.32, "below_conduction_edge_in_hse06_ev": -0.09, "notes_on_hse06": ["Here it lies within the conduction band."]}, {"from_charge": "−1", "to_charge": "0", "above_valence_edge_in_hse06_ev": 0.28, "below_conduction_edge_in_hse06_ev": 3.95}], "u_by_charge_in_hse06_ev": {"0": -2.04}, "states_in_hse06": [{"charge": "+2", "unpaired_electrons": 1, "carriers": "some trapped elsewhere in the film", "lowest_of_the_charges_tried_at_fermi_levels": "below 0.05 eV", "formation_energy_in_r2scan_ev": 4.14, "correction_included_in_hse06_ev": 1.15, "bonds_of_the_added_S": "Si at 2.07, Si at 2.08, Si at 2.10 Å", "atoms_with_most_spin": [{"atom": "N35", "spin": 0.84, "from_the_added_atom_angstrom": 6.9, "bonds": "Si at 1.72, Si at 1.72 Å"}], "unpaired_electrons_tried_in_either_method": [1], "starts": {"HSE06": 2, "r²SCAN": 11}, "largest_force_ev_per_angstrom": 0.028, "relaxed_positions_of_atoms_that_moved_over_0.15_angstrom": {"O45": [0.01, 7.8, 7.17], "O52": [9.2, 1.37, 6.45], "Si70": [4.27, 8.11, 6.97], "Si87": [0.89, 9.17, 6.91], "Si89": [3.59, 7.84, 4.45], "Si93": [10.61, 0.98, 7.13], "S110": [2.36, 7.94, 6.11]}}, {"charge": "+1", "unpaired_electrons": 0, "lowest_of_the_charges_tried_at_fermi_levels": "above 0.05 eV and below 2.41 eV", "formation_energy_in_r2scan_ev": 3.6, "correction_included_in_hse06_ev": 0.35, "bonds_of_the_added_S": "Si at 2.07, Si at 2.08, Si at 2.10 Å", "unpaired_electrons_tried_in_either_method": [0], "starts": {"HSE06": 1, "r²SCAN": 9}, "largest_force_ev_per_angstrom": 0.034, "relaxed_positions_of_atoms_that_moved_over_0.15_angstrom": {"O45": [0.02, 7.79, 7.17], "Si70": [4.25, 8.11, 6.95], "Si87": [0.89, 9.17, 6.9], "Si89": [3.61, 7.86, 4.42], "Si93": [10.59, 0.97, 7.11], "S110": [2.36, 7.96, 6.07]}}, {"charge": "0", "unpaired_electrons": 1, "carriers": "on or beside the defect", "formation_energy_in_r2scan_ev": 6.33, "bonds_of_the_added_S": "Si at 2.02, Si at 2.04, Si at 2.42 Å", "atoms_with_most_spin": [{"atom": "Si70", "spin": 0.48, "from_the_added_atom_angstrom": 2.4, "bonds": "O at 1.65, N at 1.73, N at 1.80, S at 2.42 Å"}, {"atom": "S110", "spin": 0.17}], "other_minima": [{"uncorrected_energy_over_this_in_hse06_ev": 0.1, "unpaired_electrons": 1}], "unpaired_electrons_tried_in_either_method": [1], "starts": {"HSE06": 2, "r²SCAN": 14}, "largest_force_ev_per_angstrom": 0.038, "relaxed_positions_of_atoms_that_moved_over_0.15_angstrom": {"N13": [0.3, 10.4, 5.81], "N37": [3.99, 9.16, 3.25], "O46": [1.92, 0.75, 3.73], "O50": [4.08, 7.11, 8.3], "O52": [9.13, 1.36, 6.48], "O57": [7.88, 3.52, 6.56], "Si70": [3.99, 8.1, 6.98], "Si81": [3.5, 8.81, 1.61], "Si87": [1.11, 9.17, 6.76], "Si89": [3.67, 7.93, 4.37], "Si93": [10.54, 0.96, 7.13], "S110": [2.6, 9.31, 5.41]}}, {"charge": "−1", "unpaired_electrons": 0, "carriers": "on or beside the defect", "lowest_of_the_charges_tried_at_fermi_levels": "above 2.41 eV", "formation_energy_in_r2scan_ev": 7.09, "correction_included_in_hse06_ev": 0.12, "bonds_of_the_added_S": "Si at 2.03, Si at 2.05 Å", "shortest_new_or_shortened_unbridged_contacts_between_the_films_cations": ["Si70–Si87 at 2.24 Å"], "unpaired_electrons_tried_in_either_method": [0, 2], "starts": {"HSE06": 1, "r²SCAN": 22}, "largest_force_ev_per_angstrom": 0.032, "relaxed_positions_of_atoms_that_moved_over_0.15_angstrom": {"N13": [0.27, 10.78, 5.53], "N23": [10.76, 5.37, 8.63], "N27": [4.62, 7.44, 5.61], "N28": [6.86, 2.83, 4.11], "N37": [3.87, 9.19, 3.35], "N43": [8.87, 3.36, 2.26], "O44": [6.33, 0.75, 10.74], "O45": [0.59, 7.53, 7.39], "O46": [1.81, 0.82, 3.61], "O47": [6.2, 8.22, 9.94], "O49": [9.85, 1.71, 3.73], "O50": [4.15, 7.05, 8.37], "O52": [9.09, 1.39, 6.56], "O54": [7.94, 1.18, 1.71], "O57": [7.82, 3.53, 6.6], "O64": [-0.13, 9.84, 2.83], "Si70": [4.03, 8.05, 7.08], "Si77": [10.45, 3.13, 2.87], "Si84": [7.83, 2.06, 7.22], "Si87": [1.84, 8.53, 7.09], "Si88": [0.11, 6.02, 6.99], "Si89": [3.46, 7.97, 4.46], "Si91": [5.54, 6.97, 9.11], "Si92": [8.11, 1.94, 3.15], "Si98": [7.37, 0.06, 0.76], "Si100": [0.25, 0.47, 4.04], "S110": [1.84, 9.04, 5.12]}}], "notes_on_the_results": {"warnings": ["In Si₃N₄, in both HSE06 and r²SCAN, a longer search lowered a few sites of defects in place of N by 2 eV or more, as the network rebonded about them, so these formation energies are the least settled."]}}